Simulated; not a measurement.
{"formula": "Pd4Pt3Zn", "space_group": "C2/m", "property": "magnetic ground state among collinear orders", "method": {"name": "r²SCAN", "program": "dft", "known_error": "On metals with no moment on V to Ni or in an f shell in our tests, it told rightly whether a magnet has a net moment or is an antiferromagnet in 4 of 7, gave moments to 7 of 18 that have no magnetic order, and made weak magnets' moments several times too large. Its competing phases and elements may have used any of our builds. Put on one zero, their energies agreed within 0.13 meV per atom in nine of ten, but about one magnetic run in fifty ended in another state."}, "notes": ["The moments are spins alone, and a site's is that within a sphere whose radius is about 0.4 of its atom's shortest bond.", "A label such as Pd1 counts that element's sites, in the structure's order.", "The values with spin–orbit coupling rest on a further run, with no atom moved and the spins started along c. All the others leave it out."], "caution": "Some of these results are doubtful; see the notes after them.", "values": {"magnetic_order": "ferromagnetic", "kind_of_order_is_decided_in_this_method": false, "net_moment_μB_per_formula_unit": 1.04, "magnetisation_T": 0.1, "site_moments_μB": {"Pd1": 0.12, "Pd2": 0.14, "Pt1": 0.2, "Pt2": 0.17}, "spin_polarisation_at_fermi_level_percent": -29, "with_spin_orbit": {"sizes_of_spin_moments_μB": {"Pd": 0.0, "Pt": 0.0}, "net_spin_moment_μB_per_formula_unit": 0.0}, "without_it_on_the_same_k_points": {"sizes_of_spin_moments_μB": {"Pd": 0.16, "Pt": 0.21}, "net_spin_moment_μB_per_formula_unit": 1.2}, "list_of_orders": [{"order": "parallel spins", "energy_meV_per_magnetic_atom": 0}, {"order": "no moments", "energy_meV_per_magnetic_atom": 0.8}]}, "structure": {"cell": {"a": 8.691, "b": 3.913, "c": 7.866, "beta": 117.26}, "sites": [["Pd", "4i", 0.246, 0, 0.8693], ["Pd", "4i", 0.2534, 0, 0.3788], ["Pt", "2a", 0, 0, 0], ["Pt", "4i", 0.4995, 0, 0.7488], ["Zn", "2c", 0, 0, 0.5]], "relaxed_in": "r²SCAN", "starting_structure": "a calculated one from the Alexandria database"}, "ground_state": {"method": "r²SCAN", "program": "dft", "energy_above_hull_meV_per_atom": 32}, "notes_on_the_results": {"notes": ["By their coarse meshes of k-points, the list's energies can be several meV off.", "The polarisation is averaged over about 0.1 eV, and is negative since it favours the minority spin.", "The magnetic order is undecided, since the lowest states are too close to rank with confidence. One of them has no moments, and the values are for another. DFT often gives a metal weak moments that the real one lacks, so this one's may not be real.", "This is the lowest state found from 15 collinear starts. The list's distances and energies, per Pd or Pt atom, are from rougher runs with fewer k-points, on the structure relaxed from parallel spins. With the two compared states relaxed and with the full k-points, the best other state lies 0.6 meV per Pd or Pt atom higher.", "Its states at the Fermi level have no value with spin–orbit coupling, since the ground state and the further runs with it and without it don't all have the same net moment, which may or may not be the coupling's doing.", "The moments vanish in a run with spin–orbit coupling, so the magnetic order that is given may exist only without it."]}}